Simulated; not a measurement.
{"series": "CCHCHCHCC* → CCHCHCHC* + C*, on the clean faces of conductors", "what_changes": "the face", "about": "These values are gathered from the members' own records, and the series may have further members that aren't given here. A pair of members is compared in the methods that have both. The methods disagree on it if two put it in opposite orders, each by more than any stated margin, and it's otherwise too close to tell if one is within that margin. Signs are counted likewise. A percentage is null where the mean size is within the margin. Agreement between methods doesn't show that they're right.", "quantities": [{"quantity": "the reaction's energy, in eV", "methods_and_checks": ["Plane-wave PAW DFT. rev-vdW-DF2 made the structures and vibrations, from starts that learned potentials proposed, and r²SCAN+rVV10, optB88-vdW and RPBE are single points on those structures. optB88-vdW is close kin to rev-vdW-DF2, so their agreement shows little, and RPBE has no dispersion, so it binds large fragments too weakly. A star marks what is adsorbed. Each fragment is alone in its cell on a clean face, where a film that grows is crowded and rough. Energies are electronic, with no zero-point energy unless they say so. Against 9 binding energies of H, O and small molecules on Ru, Rh and Ir, derived from measurements, the mean absolute error was 0.33 eV (29% of the mean size) in rev-vdW-DF2, 0.49 (43%) in r²SCAN+rVV10, 0.33 (29%) in optB88-vdW and 0.29 (25%) in RPBE. In rev-vdW-DF2, all of them were too strong. RPBE's error is mostly that of NH₃ and two alkanes, which it binds too weakly or not at all. In rev-vdW-DF2, 7 differences between them of over 0.2 eV (0.61 on average) were 25% off, and 100% had the right sign. So rev-vdW-DF2 missed our pass mark (0.2 eV and 25%, with differences under 50% off and 85% right in sign). Trends between faces are barely tested. No measured case had a halogen, a precursor or a large ligand, or was on Mo or a compound."], "members": [{"member": "Al₃Sc(111)", "note": "C* has an atom of C sunk below the slab's outer ones, and lies 0.60 eV in rev-vdW-DF2 under its lowest pose without that. Sites under a face weren't sought, so another face's or fragment's may have been missed.", "rev-vdW-DF2": -0.54, "r²SCAN+rVV10": -0.6, "optB88-vdW": -0.59, "RPBE": -0.21}, {"member": "Ir(111)", "rev-vdW-DF2": -0.56, "r²SCAN+rVV10": -0.75, "optB88-vdW": -0.4, "RPBE": -0.23}, {"member": "Ir(211)", "rev-vdW-DF2": -0.17, "r²SCAN+rVV10": -0.2, "optB88-vdW": -0.22, "RPBE": -0.15}, {"member": "Pt(111)", "rev-vdW-DF2": -0.42, "r²SCAN+rVV10": -0.63, "optB88-vdW": -0.35, "RPBE": -0.21}, {"member": "Rh(100)", "rev-vdW-DF2": -0.59, "r²SCAN+rVV10": -0.82, "optB88-vdW": -0.44, "RPBE": -0.33}, {"member": "Rh(111)", "rev-vdW-DF2": -0.44, "r²SCAN+rVV10": -0.67, "optB88-vdW": -0.29, "RPBE": -0.06}, {"member": "Rh(211)", "rev-vdW-DF2": -0.65, "r²SCAN+rVV10": -0.75, "optB88-vdW": -0.59, "RPBE": -0.55}, {"member": "Ru(0001)", "rev-vdW-DF2": -0.71, "r²SCAN+rVV10": -0.85, "optB88-vdW": -0.72, "RPBE": -0.7}, {"member": "RuAl(110)", "rev-vdW-DF2": -0.59, "r²SCAN+rVV10": -0.73, "optB88-vdW": -0.53, "RPBE": -0.43}, {"member": "TiSi(210)", "note": "C* moves an atom of the slab by 1.02 Å, so it doesn't simply lie on the face as that was cut.", "rev-vdW-DF2": 0.68, "r²SCAN+rVV10": 0.77, "optB88-vdW": 0.62, "RPBE": 0.79}], "agreement": {"margin": 0.05, "all methods but RPBE": {"on_each_member's_sign": {"agree": 10, "disagree": 0}, "on_each_pair's_order": {"agree": 30, "disagree": 6, "too_close_to_tell": 9}}, "all methods": {"on_each_member's_sign": {"agree": 10, "disagree": 0}, "on_each_pair's_order": {"agree": 29, "disagree": 7, "too_close_to_tell": 9}}, "r²SCAN+rVV10 against rev-vdW-DF2": {"on_each_member's_sign": {"agree": 10, "disagree": 0}, "on_each_pair's_order": {"agree": 32, "disagree": 2, "too_close_to_tell": 11}, "mean_difference": -0.124, "mean_absolute_difference_as_percent_of_the_mean_size": 26.5, "mean_absolute_difference_in_changes_between_members_as_percent_of_their_mean_size": 30.8}, "optB88-vdW against rev-vdW-DF2": {"on_each_member's_sign": {"agree": 10, "disagree": 0}, "on_each_pair's_order": {"agree": 36, "disagree": 0, "too_close_to_tell": 9}, "mean_difference": 0.048, "mean_absolute_difference_as_percent_of_the_mean_size": 15.3, "mean_absolute_difference_in_changes_between_members_as_percent_of_their_mean_size": 26.9}, "RPBE against rev-vdW-DF2": {"on_each_member's_sign": {"agree": 10, "disagree": 0}, "on_each_pair's_order": {"agree": 35, "disagree": 1, "too_close_to_tell": 9}, "mean_difference": 0.191, "mean_absolute_difference_as_percent_of_the_mean_size": 35.7, "mean_absolute_difference_in_changes_between_members_as_percent_of_their_mean_size": 41.6}}}, {"quantity": "the barrier, as the rise from the reactants to the highest of them, the top and the products, in eV", "methods_and_checks": ["Plane-wave PAW DFT. rev-vdW-DF2 made the structures and vibrations, from starts that learned potentials proposed, and r²SCAN+rVV10, optB88-vdW and RPBE are single points on those structures. optB88-vdW is close kin to rev-vdW-DF2, so their agreement shows little, and RPBE has no dispersion, so it binds large fragments too weakly. A star marks what is adsorbed. Each fragment is alone in its cell on a clean face, where a film that grows is crowded and rough. Energies are electronic, with no zero-point energy unless they say so. Against 15 barriers of small molecules on Ru, Rh, Ir and NiAl, derived from measurements (three are those of functionals that match molecular beams, one of them RPBE), the mean absolute error was 0.41 eV (46% of the mean size) in rev-vdW-DF2, 0.50 (55%) in r²SCAN+rVV10, 0.35 (39%) in optB88-vdW and 0.16 (18%) in RPBE. On average rev-vdW-DF2 put the 7 from the gas 0.56 eV (77%) too low, the 5 splittings on the surface 0.29 eV (31%) too low and the 3 recombinations 0.28 eV (22%) too high. In rev-vdW-DF2, 29 differences between them of over 0.2 eV (0.87 on average) were 58% off, and 86% had the right sign. So rev-vdW-DF2 missed our pass mark (0.2 eV and 25%, with differences under 50% off and 85% right in sign). RPBE met it. Trends between faces are barely tested. No measured case had a halogen, a precursor or a large ligand, or was on Mo or a silicide."], "members": [{"member": "Al₃Sc(111)", "note": "C* has an atom of C sunk below the slab's outer ones, and lies 0.60 eV in rev-vdW-DF2 under its lowest pose without that. Sites under a face weren't sought, so another face's or fragment's may have been missed.", "rev-vdW-DF2": 0.67, "r²SCAN+rVV10": 0.59, "optB88-vdW": 0.6, "RPBE": 0.96}, {"member": "Ir(111)", "rev-vdW-DF2": 0.9, "r²SCAN+rVV10": 0.92, "optB88-vdW": 1.0, "RPBE": 1.04}, {"member": "Ir(211)", "rev-vdW-DF2": 0.95, "r²SCAN+rVV10": 1.05, "optB88-vdW": 0.74, "RPBE": 0.5}, {"member": "Pt(111)", "rev-vdW-DF2": 1.17, "r²SCAN+rVV10": 1.15, "optB88-vdW": 1.24, "RPBE": 1.28}, {"member": "Rh(100)", "rev-vdW-DF2": 1.1, "r²SCAN+rVV10": 1.14, "optB88-vdW": 1.13, "RPBE": 1.06}, {"member": "Rh(111)", "rev-vdW-DF2": 0.83, "r²SCAN+rVV10": 0.8, "optB88-vdW": 0.92, "RPBE": 0.98}, {"member": "Rh(211)", "rev-vdW-DF2": 1.23, "r²SCAN+rVV10": 1.29, "optB88-vdW": 1.25, "RPBE": 1.14}, {"member": "Ru(0001)", "rev-vdW-DF2": 0.91, "r²SCAN+rVV10": 1.0, "optB88-vdW": 0.81, "RPBE": 0.65}, {"member": "RuAl(110)", "rev-vdW-DF2": 1.22, "r²SCAN+rVV10": 1.2, "optB88-vdW": 1.26, "RPBE": 1.45}, {"member": "TiSi(210)", "note": "C* moves an atom of the slab by 1.02 Å, so it doesn't simply lie on the face as that was cut.", "rev-vdW-DF2": 1.22, "r²SCAN+rVV10": 1.29, "optB88-vdW": 1.21, "RPBE": 1.23}], "agreement": {"margin": 0.05, "all methods but RPBE": {"on_each_member's_sign": {"agree": 10, "disagree": 0}, "on_each_pair's_order": {"agree": 33, "disagree": 4, "too_close_to_tell": 8}}, "all methods": {"on_each_member's_sign": {"agree": 10, "disagree": 0}, "on_each_pair's_order": {"agree": 29, "disagree": 9, "too_close_to_tell": 7}}, "r²SCAN+rVV10 against rev-vdW-DF2": {"on_each_member's_sign": {"agree": 10, "disagree": 0}, "on_each_pair's_order": {"agree": 36, "disagree": 0, "too_close_to_tell": 9}, "mean_difference": 0.023, "mean_absolute_difference_as_percent_of_the_mean_size": 5.2, "mean_absolute_difference_in_changes_between_members_as_percent_of_their_mean_size": 30.8}, "optB88-vdW against rev-vdW-DF2": {"on_each_member's_sign": {"agree": 10, "disagree": 0}, "on_each_pair's_order": {"agree": 34, "disagree": 2, "too_close_to_tell": 9}, "mean_difference": -0.004, "mean_absolute_difference_as_percent_of_the_mean_size": 7.3, "mean_absolute_difference_in_changes_between_members_as_percent_of_their_mean_size": 48.3}, "RPBE against rev-vdW-DF2": {"on_each_member's_sign": {"agree": 10, "disagree": 0}, "on_each_pair's_order": {"agree": 30, "disagree": 5, "too_close_to_tell": 10}, "mean_difference": 0.009, "mean_absolute_difference_as_percent_of_the_mean_size": 17.4, "mean_absolute_difference_in_changes_between_members_as_percent_of_their_mean_size": 115.8}}}]}